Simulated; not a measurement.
{"formula": "Ag8SeF6", "space_group": "R-3", "property": "band gap", "method": {"name": "HSE06, without phonons or spin–orbit coupling, but for the values that name the coupling", "program": "dft", "known_error": "In our tests on 80 compounds of Cu or Ag, HSE06 missed the measured gap by 0.35 eV on average, and was usually too narrow."}, "notes": ["The change that spin–orbit coupling makes to the gap is from HSE06 made self-consistent with it.", "Coordinates of k are in the reciprocal axes of the conventional cell."], "structure": {"cell": {"a": 9.432, "c": 9.549}, "sites": [["Ag", "6c", 0, 0, 0.3421], ["Ag", "18f", 0.0204, 0.2363, 0.1466], ["Se", "3a", 0, 0, 0], ["F", "18f", 0.0307, 0.2533, 0.6189]], "relaxed_in": "r²SCAN", "starting_structure": "a calculated one from the Alexandria database"}, "values": {"band_gap_eV": 0.84, "gap_type": "indirect", "valence_top_at": "zone-boundary point k = (0.5, 0, 0.5)", "conduction_bottom_at": "Γ", "least_direct_gap_eV": 1.03, "least_direct_gap_at": "Γ", "band_gap_with_spin_orbit_eV": 0.83, "least_direct_gap_with_spin_orbit_eV": 1.01}, "ground_state": {"method": "r²SCAN", "program": "dft", "energy_above_hull_meV_per_atom": 20, "band_gap_eV": 0.09, "magnetic_order": "none"}, "run_times": {"this_property": ["HSE06 single point with band energies, 2 runs (15 atoms, bands at 2 k-points): 41 s (54 k-points) and 75 s (81 k-points) on 16 vCPUs (AMD EPYC).", "HSE06 single point, 2 runs (15 atoms): 56 s (54 k-points) and 64 s (81 k-points) on 16 vCPUs (AMD EPYC).", "r²SCAN+SOC single point with band energies (15 atoms, 128 k-points, with a search for the band edges over many further k-points): 27 s on 16 vCPUs (AMD EPYC).", "HSE06+SOC single point with band energies (15 atoms, 54 k-points, bands at 1 k-point): 6.0 min on 16 vCPUs (AMD EPYC).", "Together these used 2.8 vCPU-hours."]}}